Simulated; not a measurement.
{"formula": "Li2HfSe2S", "space_group": "Immm", "property": "relaxed structure and formation energy", "method": {"name": "r²SCAN", "program": "dft", "known_error": "On compounds other than oxides and halides in our tests, it missed measured formation enthalpies by 0.06 eV per atom and volumes by 1.6% on average. Its competing phases and elements may have used any of our builds. Put on one zero, their energies agreed within 0.13 meV per atom in nine of ten, but about one magnetic run in fifty ended in another state."}, "notes": ["The values with spin–orbit coupling rest on a further run, with no atom moved. All the others leave it out.", "The hull is built from a list of measured and predicted phases of these elements, in the same method. Most of those were relaxed by a learned potential and then loosely by DFT, which in a few left the potential's cell as it was.", "In our tests the cohesive energies of 22 transition metals missed by 0.4 eV per atom on average, and a compound carries its elements' errors in proportion.", "The formation energy is relative to bcc Li, hcp Hf, trigonal Se and orthorhombic S₈.", "Our list of phases has no other structure of this formula, so none was compared.", "The gap in r²SCAN is typically 20 to 30% too narrow, by our tests.", "With spin–orbit coupling a gap in r²SCAN is usually too narrow, so it needn't be nearer the real one than the gap without."], "structure": {"cell": {"a": 3.795, "b": 5.167, "c": 11.915}, "sites": [["Li", "4i", 0, 0, 0.3557], ["Hf", "2a", 0, 0, 0], ["Se", "4j", 0.5, 0, 0.1573], ["S", "2d", 0.5, 0, 0.5]], "relaxed_in": "r²SCAN", "before_relaxation": {"source": "a calculated one, made by putting other elements into a structure from the Materials Project or the Crystallography Open Database and relaxing it with the learned potential PET-OMat", "space_group": "C2/m", "cell": {"a": 12.639, "b": 5.212, "c": 3.817, "beta": 91.41}, "sites": [["Li", "4i", 0.3707, 0, 0.4936], ["Hf", "2a", 0, 0, 0], ["Se", "4i", 0.1475, 0, 0.5128], ["S", "2b", 0, 0.5, 0]]}}, "values": {"formation_energy_eV_per_atom": -1.567, "energy_above_hull_meV_per_atom": 32, "cohesive_energy_eV_per_atom": 4.49, "band_gap_eV": 1.2, "gap_is_direct": false, "least_direct_gap_eV": 1.55, "density_g_per_cm3": 5.44, "volume_Å3_per_atom": 19.47, "magnetic_order": "none", "formation_energy_with_spin_orbit_eV_per_atom": -1.566, "band_gap_with_spin_orbit_eV": 1.09, "least_direct_gap_with_spin_orbit_eV": 1.5, "dimensions_of_bonding": 3, "is_polar": false, "nearest_neighbours_Å": {"Li–S": 2.56, "Hf–S": 2.58, "Li–Se": 2.59}, "neighbours": {"Li": "2 S at 2.56 Å and 4 Se (2 at 2.59 and 2 at 3.03 Å) [LiS₂Se₄ octahedron, uneven bonds, angles 78 to 96°]", "Hf": "2 S at 2.58 Å and 4 Se at 2.67 Å [HfS₂Se₄ octahedron]", "Se": "4 Li (2 at 2.59 and 2 at 3.03 Å) and 2 Hf at 2.67 Å", "S": "4 Li at 2.56 Å and 2 Hf at 2.58 Å"}, "shortest_distances_of_other_pairs_Å": {"Li–Li": 3.44, "Li–Hf": 3.64, "Hf–Hf": 3.79}, "lowest_mixture_of_other_formulas": [{"formula": "Li2HfSe3", "space_group": "C2/m", "share_of_atoms": 0.667, "formation_energy_eV_per_atom": -1.529, "structure_is_from": "Alexandria"}, {"formula": "Li2HfS3", "space_group": "C2/m", "share_of_atoms": 0.333, "formation_energy_eV_per_atom": -1.739, "structure_is_from": "Alexandria"}], "energy_above_that_mixture_meV_per_atom": 32}, "notes_on_the_results": {"notes": ["DFT reaches this structure both by itself and after a learned potential has taken the relaxation's first steps. No distortion of lower symmetry was looked for, except any that an order of spins or orbitals brings, so the crystal may be unstable against one.", "The crystal's relaxation began in space group C2/m with 6 atoms in the primitive cell, and ended within 0.03 Å of the higher symmetry of space group Immm.", "Through its 4 Se and 2 S, Li shares edges with 7 Li and 5 Hf, and corners with 4 Li (Li–S/Se–Li 173 to 180°) and 2 Hf. Through its 4 Se and 2 S, Hf shares edges with 10 Li and 2 Hf, and corners with 4 Li and 2 Hf (Hf–S–Hf 180°).", "The strongest bonds, judged by their lengths, form layers, but the longer bonds between those, of which the shortest is Li–Se at 3.03 Å, add up to enough for the network to count as three-dimensional.", "No moments survive from a start with parallel spins.", "The band gap is indirect, from Γ to the zone-boundary point k = (0.5, 0, 0.5). The least direct gap lies at the zone-boundary point k = (0, 0, 1). Here k is in the reciprocal axes of the conventional cell."]}, "run_times": {"relaxation_and_ground_state": ["r²SCAN single point, 3 runs (6 atoms): from 5 s (48 k-points) to 15 s (75 k-points, spin-polarised) on 4 vCPUs (Intel Xeon), summing to 29 s.", "r²SCAN relaxation, 5 runs (6 atoms): from 9 s (48 k-points, 6 steps) to 21 s (320 k-points, 4 steps) on 4 vCPUs (Intel Xeon), summing to 70 s.", "r²SCAN single point with band energies, 2 runs (6 atoms, 75 k-points): 9 s (bands at 50 k-points) and 13 s (bands at 154 k-points) on 4 vCPUs (Intel Xeon).", "r²SCAN+SOC single point with band energies (6 atoms, 48 k-points, bands at 10 k-points): 6 s on 16 vCPUs (Intel Xeon).", "r²SCAN+SOC single point with band energies (6 atoms, 48 k-points, with a search for the band edges over many further k-points): 25 s on 4 vCPUs (Intel Xeon Platinum 8488C).", "Together these used 11 vCPU-minutes."]}}